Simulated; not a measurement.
{"formula": "V3Co20B6", "space_group": "Fm-3m", "property": "surface energy and work function", "of": {"face": "(1 1 1)", "termination": "3 Co, with 3 Co at 0.22 Å and 3 B at 0.65 Å beneath it as cut"}, "method": {"name": "r²SCAN on a slab", "program": "dft", "known_error": "In our r²SCAN tests on four faces of Fe and Ni, work functions were 0.25 to 1.0 eV too low, and Fe's mean surface energy matched measurement; other magnets' are untested."}, "notes": ["The slab was started in the crystal's magnetic order, and no other was tried at the face.", "The surface stress is rough: in our test on one face of a metal, it went from 0.8 to 1.9 N/m with the mesh and the thickness.", "The moments are sizes, for each element's outermost atoms, however deep those lie. Each is within a sphere whose radius is about 0.4 of its atom's shortest bond, so a change in that bond at the face changes the value by that alone.", "The cut breaks 45.0 Co–Co (2.30 to 2.55 Å), 12.9 Co–B (2.08 Å) and 12.9 V–Co (2.84 Å) bonds per nm², for the two new faces together.", "The slab is bare and stoichiometric. A learned potential (PET-OMat) chose its cut and starting positions, from which r²SCAN relaxed it. A reconstruction may have been missed, and no other thickness was tried.", "The remaining notes are on the crystal's structure and ground state.", "r²SCAN puts the magnetic metals Cr, Fe and Co too low in energy beside many of their compounds, so one that has been made can seem unstable, most of all where that element is among its competing phases.", "r²SCAN can give a metal moments that are too large, or that the real one lacks, and can choose the wrong order."], "values": {"surface_energy_J_per_m2": 2.63, "work_function_eV": 4.62, "tensile_surface_stress_averaged_over_directions_N_per_m": 1.8, "outer_atoms_move_out_from_slab_middle_A": {"Co": -0.07}, "moment_within_spheres_of_topmost_atoms_μB": {"Co": 1.72, "V": 0.6}, "their_moment_within_spheres_in_the_crystal_μB": {"Co": 1.05, "V": 0.79}}, "structure": {"cell": {"a": 10.376}, "sites": [["V", "4a", 0, 0, 0], ["V", "8c", 0.25, 0.25, 0.25], ["Co", "32f", 0.3804, 0.3804, 0.3804], ["Co", "48h", 0, 0.1717, 0.1717], ["B", "24e", 0.2723, 0, 0]], "relaxed_in": "r²SCAN", "starting_structure": "a calculated one from the Materials Project", "slab": {"atoms": 58, "thickness_A": 12.0, "surface_cell": {"a": 7.34, "b": 7.34, "gamma": 120.0}}}, "ground_state": {"method": "r²SCAN", "program": "dft", "energy_above_hull_meV_per_atom": 66, "magnetic_order": "ferrimagnetic"}, "run_times": {"this_property": ["The learned potential PET-OMat, first guess at the structure, which DFT may not use (29 atoms): 9 s on 4 vCPUs (AMD EPYC).", "The learned potential PET-OMat, screening and relaxations of candidate slabs, 3 runs (at most 96 atoms): from 33 s (1 face) to 54 s (3 faces) on 16 vCPUs (AMD EPYC), summing to 2.1 min.", "r²SCAN relaxation in a fixed cell, 2 runs (58 atoms, 25 k-points, spin-polarised, cell with vacuum): 87 s (6 steps) and 2.8 min (14 steps) on 16 vCPUs (AMD EPYC).", "r²SCAN relaxation in a fixed cell (87 atoms, 20 k-points, spin-polarised, cell with vacuum, 7 steps): 15 s on one H100 GPU.", "r²SCAN single point, 3 runs (spin-polarised): from 91 s (58 atoms, 64 k-points, cell with vacuum) to 7.0 min (87 atoms, 48 k-points, cell with vacuum) on 16 vCPUs, summing to 11 min.", "r²SCAN single point, 3 runs (spin-polarised): from 7 s (58 atoms, 64 k-points, cell with vacuum) to 9 s (29 atoms, 832 k-points) on one H100 GPU, summing to 23 s.", "r²SCAN relaxation in a fixed cell, 2 runs (58 atoms, 25 k-points, spin-polarised, cell with vacuum, 6 steps): 2.6 to 3.6 min each on 16 vCPUs (Intel Xeon).", "r²SCAN single point, 2 runs (58 atoms, 64 k-points, spin-polarised, cell with vacuum): 4.4 to 4.5 min each on 16 vCPUs (Intel Xeon).", "Together these used 8.5 vCPU-hours and 38 s of an H100.", "These runs were for 5 cuts of its faces together."]}}